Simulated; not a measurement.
{"series": "A metal's adatom takes a ligand from the terrace and desorbs (the metal and its face: Ni on NiAl(110); the element that it takes: Cl; the atoms of that element that it already has: 1; its other ligands, which are O atoms: 0)", "what_changes": "the atoms of that element on the cell's terrace", "about": "These values are gathered from the members' own records, and the series may have further members that aren't given here. A pair of members is compared in the methods that have both. The methods disagree on it if two put it in opposite orders, each by more than any stated margin, and it's otherwise too close to tell if one is within that margin. Signs are counted likewise. A percentage is null where the mean size is within the margin. Agreement between methods doesn't show that they're right.", "quantities": [{"quantity": "the barrier to the ligand's uptake, from the lowest earlier minimum, in eV", "methods_and_checks": ["Plane-wave PAW DFT on slabs in the DFT code, with no zero-point terms. A learned potential proposed the structures, r²SCAN+rVV10 converged them, and any other method is a single point on those. This sort of step hasn't been checked against measurements. In a related check of 14 measured bonds of H, O, Cl and I atoms to metals, r²SCAN+rVV10 overbound by a mean 12% (28% in the four with a halogen), where RPBE erred by 5%. RPBE has no dispersion term, so can put a state that dispersion binds, as it does a large adsorbed molecule, far too high. The methods' agreement is therefore also counted without it. Each member's path starts from just one arrangement. So a difference of several tenths of an eV, or as much as a barrier itself, may only reflect the side from which the ligand comes, or a missed path."], "members": [{"member": "1", "note": "Its own record lists a doubt. The barrier's saddle is that of the approach across the terrace, with the new bond's atoms still 4.7 Å apart. Its path ends 0.32 eV above the lowest adsorbed product found. The new bond forms over another saddle than the barrier's, which r²SCAN+rVV10 puts at +0.13 eV from the surface before the step.", "r²SCAN+rVV10": 0.16, "rev-vdW-DF2": 0.13, "RPBE": 0.15}, {"member": "4", "note": "Its own record lists a doubt. It counts from a form of the surface 0.18 eV below the prepared one. Its path ends 0.52 eV above the lowest adsorbed product found. ", "r²SCAN+rVV10": 0.22, "rev-vdW-DF2": 0.44, "RPBE": 0.5}, {"member": "6", "note": "Its own record lists a doubt. Its path ends 0.64 eV above the lowest adsorbed product found.", "r²SCAN+rVV10": 0.22, "rev-vdW-DF2": 0.18, "RPBE": 0.1}], "agreement": {"margin": 0.03, "all methods but RPBE": {"on_each_member's_sign": {"agree": 3, "disagree": 0}, "on_each_pair's_order": {"agree": 2, "disagree": 0, "too_close_to_tell": 1}}, "all methods": {"on_each_member's_sign": {"agree": 3, "disagree": 0}, "on_each_pair's_order": {"agree": 1, "disagree": 1, "too_close_to_tell": 1}}, "rev-vdW-DF2 against r²SCAN+rVV10": {"on_each_member's_sign": {"agree": 3, "disagree": 0}, "on_each_pair's_order": {"agree": 2, "disagree": 0, "too_close_to_tell": 1}, "mean_difference": 0.05, "mean_absolute_difference_as_percent_of_the_mean_size": 48.3, "mean_absolute_difference_in_changes_between_members_as_percent_of_their_mean_size": 433.3}, "RPBE against r²SCAN+rVV10": {"on_each_member's_sign": {"agree": 3, "disagree": 0}, "on_each_pair's_order": {"agree": 1, "disagree": 1, "too_close_to_tell": 1}, "mean_difference": 0.05, "mean_absolute_difference_as_percent_of_the_mean_size": 68.3, "mean_absolute_difference_in_changes_between_members_as_percent_of_their_mean_size": 666.7}}}, {"quantity": "the reaction energy of the ligand's uptake, to the lowest adsorbed product found, in eV", "methods_and_checks": ["Plane-wave PAW DFT on slabs in the DFT code, with no zero-point terms. A learned potential proposed the structures, r²SCAN+rVV10 converged them, and any other method is a single point on those. This sort of step hasn't been checked against measurements. In a related check of 14 measured bonds of H, O, Cl and I atoms to metals, r²SCAN+rVV10 overbound by a mean 12% (28% in the four with a halogen), where RPBE erred by 5%. RPBE has no dispersion term, so can put a state that dispersion binds, as it does a large adsorbed molecule, far too high. The methods' agreement is therefore also counted without it."], "members": [{"member": "1", "note": "Its own record lists a doubt.", "r²SCAN+rVV10": -0.23, "rev-vdW-DF2": -0.14, "RPBE": -0.33}, {"member": "4", "note": "Its own record lists a doubt. It counts from a form of the surface 0.18 eV below the prepared one.", "r²SCAN+rVV10": -0.31, "rev-vdW-DF2": -0.14, "RPBE": -0.17}, {"member": "6", "note": "Its own record lists a doubt.", "r²SCAN+rVV10": -0.54, "rev-vdW-DF2": -0.27, "RPBE": -0.4}], "agreement": {"margin": 0.03, "all methods but RPBE": {"on_each_member's_sign": {"agree": 3, "disagree": 0}, "on_each_pair's_order": {"agree": 2, "disagree": 0, "too_close_to_tell": 1}}, "all methods": {"on_each_member's_sign": {"agree": 3, "disagree": 0}, "on_each_pair's_order": {"agree": 2, "disagree": 1}}, "rev-vdW-DF2 against r²SCAN+rVV10": {"on_each_member's_sign": {"agree": 3, "disagree": 0}, "on_each_pair's_order": {"agree": 2, "disagree": 0, "too_close_to_tell": 1}, "mean_difference": 0.177, "mean_absolute_difference_as_percent_of_the_mean_size": 49.1, "mean_absolute_difference_in_changes_between_members_as_percent_of_their_mean_size": 58.1}, "RPBE against r²SCAN+rVV10": {"on_each_member's_sign": {"agree": 3, "disagree": 0}, "on_each_pair's_order": {"agree": 2, "disagree": 1}, "mean_difference": 0.06, "mean_absolute_difference_as_percent_of_the_mean_size": 35.2, "mean_absolute_difference_in_changes_between_members_as_percent_of_their_mean_size": 77.4}}}, {"quantity": "the desorption energy of the lowest adsorbed product found, in eV", "methods_and_checks": ["Plane-wave PAW DFT on slabs in the DFT code, with no zero-point terms. A learned potential proposed the structures, r²SCAN+rVV10 converged them, and any other method is a single point on those. This sort of step hasn't been checked against measurements. In a related check of 14 measured bonds of H, O, Cl and I atoms to metals, r²SCAN+rVV10 overbound by a mean 12% (28% in the four with a halogen), where RPBE erred by 5%. RPBE has no dispersion term, so can put a state that dispersion binds, as it does a large adsorbed molecule, far too high. The methods' agreement is therefore also counted without it."], "members": [{"member": "1", "note": "Its own record lists a doubt.", "r²SCAN+rVV10": 2.84, "rev-vdW-DF2": 3.03, "RPBE": 1.96}, {"member": "4", "note": "Its own record lists a doubt.", "r²SCAN+rVV10": 3.15, "rev-vdW-DF2": 3.3, "RPBE": 2.12}, {"member": "6", "note": "Its own record lists a doubt.", "r²SCAN+rVV10": 3.27, "rev-vdW-DF2": 3.3, "RPBE": 1.88}], "agreement": {"margin": 0.03, "all methods but RPBE": {"on_each_member's_sign": {"agree": 3, "disagree": 0}, "on_each_pair's_order": {"agree": 2, "disagree": 0, "too_close_to_tell": 1}}, "all methods": {"on_each_member's_sign": {"agree": 3, "disagree": 0}, "on_each_pair's_order": {"agree": 1, "disagree": 2}}, "rev-vdW-DF2 against r²SCAN+rVV10": {"on_each_member's_sign": {"agree": 3, "disagree": 0}, "on_each_pair's_order": {"agree": 2, "disagree": 0, "too_close_to_tell": 1}, "mean_difference": 0.123, "mean_absolute_difference_as_percent_of_the_mean_size": 4.0, "mean_absolute_difference_in_changes_between_members_as_percent_of_their_mean_size": 37.2}, "RPBE against r²SCAN+rVV10": {"on_each_member's_sign": {"agree": 3, "disagree": 0}, "on_each_pair's_order": {"agree": 1, "disagree": 2}, "mean_difference": -1.1, "mean_absolute_difference_as_percent_of_the_mean_size": 35.6, "mean_absolute_difference_in_changes_between_members_as_percent_of_their_mean_size": 118.6}}}, {"quantity": "the reaction energy, to the product in the gas, in eV", "methods_and_checks": ["Plane-wave PAW DFT on slabs in the DFT code, with no zero-point terms. A learned potential proposed the structures, r²SCAN+rVV10 converged them, and any other method is a single point on those. This sort of step hasn't been checked against measurements. In a related check of 14 measured bonds of H, O, Cl and I atoms to metals, r²SCAN+rVV10 overbound by a mean 12% (28% in the four with a halogen), where RPBE erred by 5%. RPBE has no dispersion term, so can put a state that dispersion binds, as it does a large adsorbed molecule, far too high. The methods' agreement is therefore also counted without it."], "members": [{"member": "1", "note": "Its own record lists a doubt.", "r²SCAN+rVV10": 2.62, "rev-vdW-DF2": 2.89, "RPBE": 1.63}, {"member": "4", "note": "Its own record lists a doubt. It counts from a form of the surface 0.18 eV below the prepared one.", "r²SCAN+rVV10": 2.84, "rev-vdW-DF2": 3.16, "RPBE": 1.95}, {"member": "6", "note": "Its own record lists a doubt.", "r²SCAN+rVV10": 2.73, "rev-vdW-DF2": 3.03, "RPBE": 1.48}], "agreement": {"margin": 0.03, "all methods but RPBE": {"on_each_member's_sign": {"agree": 3, "disagree": 0}, "on_each_pair's_order": {"agree": 3, "disagree": 0}}, "all methods": {"on_each_member's_sign": {"agree": 3, "disagree": 0}, "on_each_pair's_order": {"agree": 2, "disagree": 1}}, "rev-vdW-DF2 against r²SCAN+rVV10": {"on_each_member's_sign": {"agree": 3, "disagree": 0}, "on_each_pair's_order": {"agree": 3, "disagree": 0}, "mean_difference": 0.297, "mean_absolute_difference_as_percent_of_the_mean_size": 10.9, "mean_absolute_difference_in_changes_between_members_as_percent_of_their_mean_size": 22.7}, "RPBE against r²SCAN+rVV10": {"on_each_member's_sign": {"agree": 3, "disagree": 0}, "on_each_pair's_order": {"agree": 2, "disagree": 1}, "mean_difference": -1.04, "mean_absolute_difference_as_percent_of_the_mean_size": 38.2, "mean_absolute_difference_in_changes_between_members_as_percent_of_their_mean_size": 163.6}}}]}